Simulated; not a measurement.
{"fragment": "CH3C(CH2)OH", "formula": "C3H6O", "face": "Ir(111)", "about": "Part of a network of reactions for the thermal atomic layer deposition of Ir on itself. The slab was cut from the crystal at rev-vdW-DF2's lattice (a = 3.859 Å), and is 11.1 Å thick, with its lowest 67% of atoms held. In rev-vdW-DF2's tests of this slab with Cl, CO and an adatom, a finer k-mesh than the energies' moved an energy of adsorption by up to 0.02 eV (1.0%), a wider cell (where the site was the same) by 0.05 eV (2.3%), and more held layers by 0.06 eV (2.9%), where the percentages are of those energies' mean size.", "method": "Plane-wave PAW DFT. rev-vdW-DF2 made the structures and vibrations, from starts that learned potentials proposed, and r²SCAN+rVV10, optB88-vdW and RPBE are single points on those structures. optB88-vdW is close kin to rev-vdW-DF2, so their agreement shows little, and RPBE has no dispersion, so it binds large fragments too weakly. A star marks what is adsorbed. Each fragment is alone in its cell on a clean face, where a film that grows is crowded and rough. Energies are electronic, with no zero-point energy unless they say so. The slab is Ir96, with its lowest 64 atoms held, in a cell of 1.03 nm² by 27.5 Å, with a dipole correction. Its k-mesh is 2×2 shifted for structures and 3×3 shifted for energies, which are extrapolated from a Gaussian smearing of 0.2 eV. Each energy had a search for lower electronic states. rev-vdW-DF2's also tested for a magnet, and the other methods have spin only where it found one. Free molecules and solids were relaxed in rev-vdW-DF2 too, in cells and meshes of their own, and each method has one cutoff for them and the slab. Atoms count as bonded within 1.22 times the sum of their covalent radii plus 0.1 Å, and hollows of different stacking aren't told apart. Wavenumbers are with the slab held still, so by the reduced mass the stretch of a bond to one of its atoms is too low, by up to about half where that atom is much the lighter.", "search": "The learned potential PET-MAD relaxed 56 starts, which were made by docking it at random sites. It then tried 32 changes to the lowest. Another learned potential relaxed 96 more starts. DFT relaxed 5 of the proposed structures.", "known_errors": ["Against 9 binding energies of H, O and small molecules on Ru, Rh and Ir, derived from measurements, the mean absolute error was 0.33 eV (29% of the mean size) in rev-vdW-DF2, 0.49 (43%) in r²SCAN+rVV10, 0.33 (29%) in optB88-vdW and 0.29 (25%) in RPBE. In rev-vdW-DF2, all of them were too strong. RPBE's error is mostly that of NH₃ and two alkanes, which it binds too weakly or not at all. In rev-vdW-DF2, 7 differences between them of over 0.2 eV (0.61 on average) were 25% off, and 100% had the right sign. So rev-vdW-DF2 missed our pass mark (0.2 eV and 25%, with differences under 50% off and 85% right in sign). Trends between faces are barely tested. No measured case had a halogen, a precursor or a large ligand, or was on Mo or a compound.", "A random 75 early fragments were searched again, about three times as hard and from another seed. In rev-vdW-DF2 that found a state over 0.1 eV lower (3% of a mean formation energy) in 6 of them, by at most 0.8 eV. The larger ones among them had had about 50 to 65 starts on PET-MAD, where later ones have 112."], "adsorption_energy_eV": {"reaction": "CH3C(CH2)OH(g) → CH3C(CH2)OH*", "rev-vdW-DF2": -1.58, "r²SCAN+rVV10": -1.89, "optB88-vdW": -1.53, "RPBE": -0.3, "range": "1.59 eV, 120% of their mean size (0.36 eV without RPBE)", "signs": "agree"}, "formation_energy_eV": {"reaction": "3 CH4(g) + H2O(g) → CH3C(CH2)OH* + 4 H2(g)", "rev-vdW-DF2": 1.77, "r²SCAN+rVV10": 1.83, "optB88-vdW": 1.78, "RPBE": 3.42, "range": "1.65 eV, 75% of their mean size (0.06 eV without RPBE)", "signs": "agree"}, "desorption": {"about": "Whole, by detailed balance with an ideal gas, assuming that every collision sticks with no barrier, on 15 sites a nm². It may react sooner. The adsorbate's atoms vibrate harmonically on a rigid slab, with imaginary modes and those under 50 cm⁻¹ raised to that, which understates the entropy of what is loosely bound.", "°C": [200, 300, 400], "rev-vdW-DF2_zero_point_change_on_adsorbing_eV": 0.03, "free_energy_of_adsorption_at_10_Pa_eV": {"rev-vdW-DF2": [-0.15, 0.14, 0.43], "r²SCAN+rVV10": [-0.47, -0.18, 0.11], "optB88-vdW": [-0.11, 0.18, 0.47]}, "log10_rate_constant_per_s": {"rev-vdW-DF2": [2.4, 5.2, 7.1], "r²SCAN+rVV10": [-1.0, 2.4, 4.8], "optB88-vdW": [2.9, 5.6, 7.5], "range": [3.9, 3.2, 2.7]}, "unbound_at_this_structure_or_too_weakly_bound_for_a_rate_in": ["RPBE"]}, "in_rev-vdW-DF2": {"bonded": "C to 1 Ir (×2); O to 1 Ir", "bonds_to_the_slab_Å": {"C1–Ir(s)": [2.12], "C4–Ir(s)": [2.14], "O9–Ir(s)": [2.23]}, "own_bonds_Å": {"C1–C4": 1.5, "C4–C5": 1.51, "C4–O9": 1.49}, "bader_charge_e": -0.11, "bader_charges_e": {"C1": -0.1, "C4": 0.27, "C5": 0.02, "O9": -0.98}, "work_function_eV": {"clean": 5.75, "with_it": 4.96}, "d_band_centre_of_the_bonded_atoms_when_clean_eV": -2.13, "largest_move_of_a_slab_atom_Å": 0.13, "wavenumbers_cm-1": "121 142 146 231 264 311 357 454 490 585 661 704 713 895 969 1014 1058 1067 1116 1261 1347 1382 1419 1427 2912 2937 2990 3007 3023 3431", "poses_and_their_eV_above_it_on_the_structures_mesh": [["C to 1 Ir (×2); O to 1 Ir", 0.0], ["C to 1 Ir (×2)", 0.29], ["C to 1 Ir", 0.3]], "structure_Å": "C1 0.00 0.00 2.11; H2 0.88 0.30 2.70; H3 -0.89 0.52 2.48; C4 -0.21 -1.49 2.09; C5 -1.05 -2.08 3.20; H6 -2.06 -1.66 3.17; H7 -1.13 -3.17 3.11; H8 -0.60 -1.84 4.18; O9 1.17 -2.04 2.16; H10 1.09 -3.02 2.26; Ir(s) 0.37 0.51 0.08; Ir(s) -0.96 -1.89 0.13; Ir(s) 1.79 -1.91 0.03"}, "run_times": ["a search for a fragment's poses with the learned potential PET-MAD (106 atoms): 272 s on 16 vCPUs (AMD EPYC).", "relaxations with a learned potential, and not DFT (106 atoms): 10 s on one shared H100.", "rev-vdW-DF2 relaxation of a slab, 6 runs (96 to 106 atoms): 58 to 220 s each on 16 vCPUs (AMD EPYC).", "rev-vdW-DF2 single point on a slab, with a search for lower electronic states, 3 runs (96 to 106 atoms): 30 to 457 s each on 16 vCPUs (AMD EPYC).", "r²SCAN+rVV10 single point on a slab, with a search for lower electronic states, 2 runs (96 to 106 atoms): 206 to 214 s each on 16 vCPUs (AMD EPYC).", "optB88-vdW single point on a slab, with a search for lower electronic states, 2 runs (96 to 106 atoms): 52 to 72 s each on 16 vCPUs (AMD EPYC).", "RPBE single point on a slab, with a search for lower electronic states, 2 runs (96 to 106 atoms): 39 to 58 s each on 16 vCPUs (AMD EPYC).", "rev-vdW-DF2 force constants of an adsorbate by finite differences in the DFT code, 2 runs (106 atoms): 557 to 639 s each on 16 vCPUs (AMD EPYC)."]}